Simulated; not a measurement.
{"formula": "CuAl5Te8", "space_group": "C2", "property": "relaxed structure and formation energy", "method": {"name": "r²SCAN+rVV10", "program": "our DFT code", "known_error": "On compounds with a large volume per atom in our tests, it missed measured formation enthalpies by 0.06 eV per atom and volumes by 1.7% on average. Its competing phases and elements may have used any of our builds. Put on one zero, their energies agreed within 0.13 meV per atom in nine of ten, but about one magnetic run in fifty ended in another state."}, "notes": ["A learned potential took the relaxation's first steps, and DFT finished it. No distortion of lower symmetry was looked for, except any that an order of spins or orbitals brings, so the crystal may be unstable against one.", "The values with spin–orbit coupling rest on a further run, with no atom moved. All the others leave it out. In our tests on six compounds, our DFT code and VASP differed by 0.01 eV per atom on average in the coupling's effect on the formation energy.", "The hull is built from a list of measured and predicted phases of these elements, in the same method. Most of those were relaxed by a learned potential and then loosely by DFT, which in a few left the potential's cell as it was.", "In our tests the cohesive energies of 22 transition metals missed by 0.4 eV per atom on average, and a compound carries its elements' errors in proportion.", "A label such as Al1 counts that element's sites, in the structure's order.", "The formation energy is relative to fcc Cu, fcc Al and trigonal Te.", "r²SCAN+rVV10 puts Cu's and Ag's filled d levels too high, so such a compound's gap is typically 0.6 to 1.1 eV too narrow, and can close.", "With spin–orbit coupling a gap in r²SCAN+rVV10 is usually too narrow, so it needn't be nearer the real one than the gap without."], "values": {"formation_energy_eV_per_atom": -0.491, "energy_above_hull_meV_per_atom": 0, "cohesive_energy_eV_per_atom": 3.55, "band_gap_eV": 1.18, "gap_is_direct": false, "least_direct_gap_eV": 1.19, "density_g_per_cm3": 4.8, "volume_Å3_per_atom": 30.13, "magnetic_order": "none", "formation_energy_with_spin_orbit_eV_per_atom": -0.481, "band_gap_with_spin_orbit_eV": 1.06, "least_direct_gap_with_spin_orbit_eV": 1.07, "dimensions_of_bonding": 3, "is_polar": true, "nearest_neighbours_Å": {"Cu–Te": 2.58, "Al–Te": 2.59}, "neighbours": {"Cu": "4 Te at 2.58 Å [CuTe₄ tetrahedron, angles 106 to 112°]", "Al1, Al2, Al3 and Al4": "4 Te at 2.59 to 2.70 Å [AlTe₄ tetrahedron, angles 102 to 116°]", "Te1 and Te4": "3 Al at 2.65 to 2.70 Å", "Te2 and Te3": "1 Cu at 2.58 Å and 2 Al at 2.59 to 2.60 Å"}, "lowest_mixture_of_other_formulas": [{"formula": "Al2Te3", "space_group": "P2_1/c", "share_of_atoms": 0.714, "formation_energy_eV_per_atom": -0.526, "structure_is_from": "the Materials Project"}, {"formula": "CuAlTe2", "space_group": "I-42d", "share_of_atoms": 0.286, "formation_energy_eV_per_atom": -0.398, "structure_is_from": "the Materials Project"}], "energy_above_that_mixture_meV_per_atom": -2}, "structure": {"cell": {"a": 8.445, "b": 11.824, "c": 8.45, "beta": 89.91}, "sites": [["Cu", "2a", 0, 0, 0], ["Al", "2a", 0, 0.488, 0], ["Al", "2b", 0, 0.0107, 0.5], ["Al", "2b", 0, 0.499, 0.5], ["Al", "4c", 0.237, 0.2493, 0.7545], ["Te", "4c", 0.009, 0.6318, 0.7524], ["Te", "4c", 0.0194, 0.1299, 0.2441], ["Te", "4c", 0.243, 0.8686, 0.9879], ["Te", "4c", 0.2466, 0.8678, 0.5146]], "relaxed_in": "r²SCAN+rVV10", "before_relaxation": {"source": "a guess, made by putting other elements into another crystal's structure, and relaxing or resizing it with learned potentials", "space_group": "C2", "cell": {"a": 8.493, "b": 11.957, "c": 8.494, "beta": 90.01}, "sites": [["Cu", "2a", 0, 0, 0], ["Al", "2a", 0, 0.4904, 0], ["Al", "2b", 0, 0.0116, 0.5], ["Al", "2b", 0, 0.5012, 0.5], ["Al", "4c", 0.2392, 0.251, 0.7543], ["Te", "4c", 0.0098, 0.6325, 0.7527], ["Te", "4c", 0.0151, 0.1304, 0.2452], ["Te", "4c", 0.2449, 0.8704, 0.9892], ["Te", "4c", 0.2471, 0.8707, 0.5127]]}}, "notes_on_the_results": {"notes": ["Through its 4 Te, Cu shares corners with 8 Al. Through their 4 Te, Al1, Al2 and Al4 each share corners with 2 Cu and 6 Al (Al–Te–Al 102 to 109°). Through its 4 Te, Al3 shares corners with 8 Al (Al–Te–Al 103 to 107°).", "Learned potentials relaxed some other structures of this formula and put them higher, and DFT didn't calculate them. The nearest is in space group F-43m, and is estimated to lie about 60 meV per atom higher.", "The relaxed crystal is itself among the listed phases, one built by analogy with a form of CuIn₅Te₈.", "No moments survive from a start with parallel spins.", "The band gap is indirect, from Γ to the zone-boundary point k = (0, 1, 0). The least direct gap lies at Γ. Here k is in the reciprocal axes of the conventional cell."]}, "run_times": {"relaxation_and_ground_state": ["The learned potential PET-MAD, first guess at the structure, which DFT may not use (14 atoms): 13 s on 4 vCPUs (AMD EPYC).", "Our DFT code, r²SCAN+rVV10 single point, 2 runs (14 atoms): 14 s (16 k-points) and 29 s (24 k-points, spin-polarised) on 4 vCPUs (AMD EPYC).", "Our DFT code, r²SCAN+rVV10 single point (14 atoms, 5×5×5 k-mesh): 14 s on 16 vCPUs (AMD EPYC).", "Our DFT code, r²SCAN+rVV10 relaxation (14 atoms, 24 k-points, 6 steps): 13 s on 16 vCPUs (AMD EPYC).", "Our DFT code, r²SCAN+rVV10 single point with band energies, 2 runs (14 atoms, 24 k-points): 14 s (bands at 44 k-points) and 14 s (bands at 24 k-points) on 16 vCPUs (AMD EPYC).", "Our DFT code, r²SCAN+rVV10+SOC single point with band energies, 2 runs (14 atoms, 16 k-points): 23 s (bands at 10 k-points) and 31 s (with a search for the band edges over many further k-points) on 16 vCPUs (AMD EPYC).", "Together these used 33 vCPU-minutes."]}}